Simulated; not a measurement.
{"formula": "RbBaUO4", "space_group": "I4mm", "property": "effective masses", "method": {"name": "r²SCAN+U without spin–orbit coupling or phonons, as the bare bands' conductivity masses, averaged over each edge's carriers at 300 K", "program": "The DFT code and BoltzTraP2 26.3.1"}, "notes": ["A carrier's mass is the harmonic mean over directions.", "The distance to the next band is the least at one k-point, among the states within 0.1 eV of the edge.", "The moments are held in their order, which a real crystal may have lost at 300 K. Another order, even of nearly the same energy, can halve or double a heavy mass.", "Values are capped at 50 mₑ. A heavier mass is only rough, and the interpolation's noise can make it far too light.", "These masses can depend strongly on the U, and with the same U two codes differed by a quarter in one of our tests. Real carriers in such a crystal may hop as small polarons, which are left out.", "In reality an actinide's 5f bands are much changed by spin–orbit coupling and by correlation, which are left out, so the figures for any edge that is made of them are only a rough guide.", "The remaining notes are on the crystal's structure and ground state.", "The ground state's moments on uranium are the spins alone, without the orbital moments that spin–orbit coupling brings. The real moments on uranium, and their order, may be quite different, or they may vanish.", "In our tests on UO₂, CeO₂ and CeF₃, the gap in r²SCAN+U was about 1 to 3 eV too narrow (against the measured gaps in Chen and Kaltsoyannis, J. Phys. Chem. C 126, 11426, 2022; Lukens et al., Chemical Science, 2023; and Itoh et al., Journal of Luminescence, 2009).", "With spin–orbit coupling a gap in r²SCAN+U is usually too narrow, so it needn't be nearer the real one than the gap without.", "r²SCAN+U can choose the wrong magnetic order, or give one to a crystal that really has none."], "caution": "Some of these results are doubtful; see the notes after them.", "structure": {"cell": {"a": 4.41, "c": 13.506}, "sites": [["Rb", "2a", 0, 0, 0], ["Ba", "2a", 0, 0, 0.2981], ["U", "2a", 0, 0, 0.6461], ["O", "2a", 0, 0, 0.4943], ["O", "2a", 0, 0, 0.7987], ["O", "4b", 0, 0.5, 0.1594]], "relaxed_in": "r²SCAN+U (U = 1 eV on uranium)", "starting_structure": "a calculated one from the Alexandria database"}, "values": {"electron_mass_mₑ": 3.0, "electron_masses_by_direction_mₑ": {"in the ab plane": 2.1, "along c": 21}, "electron_density_of_states_mass_mₑ": 4.9, "effective_density_of_conduction_states_at_300_K_per_cm3": 2.7e+20, "distance_to_the_next_conduction_band_of_its_spin_eV": 0.0, "hole_mass_mₑ": "over 50", "hole_masses_by_direction_mₑ": {"in the ab plane": "over 50", "along c": "over 50"}, "hole_density_of_states_mass_mₑ": 32, "effective_density_of_valence_states_at_300_K_per_cm3": 4.5e+21, "distance_to_the_next_valence_band_of_its_spin_eV": 1.15}, "ground_state": {"method": "r²SCAN+U", "program": "dft", "energy_above_hull_meV_per_atom": 0, "magnetic_order": "antiferromagnetic"}, "notes_on_the_results": {"notes": ["Holes: 170 mₑ in the ab plane and 24000 along c, with a harmonic mean of 250. Their density-of-states mass, with all bands and valleys, is 32.0 mₑ. At the edge's own wavevector, the next band of its spin lies 1.39 eV lower. Among the states within 0.1 eV of the edge, that vertical distance falls to about 1.15 eV.", "The magnetic cell is twice as large as the crystal's primitive cell. That folds the bands, so the next band can be the same one, brought from another wavevector."], "on_the_method": {"known_error": "We have no test on magnets or on bands as narrow as its holes', whose masses depend strongly on the functional and the U, and whose real carriers often hop as small polarons."}}, "run_times": {"this_property": ["r²SCAN+U single point with band energies, 5 runs (14 atoms, 144 k-points, spin-polarised): from 33 s (bands at 42 k-points) to 2.2 min (bands at 320 k-points) on 16 vCPUs, summing to 7.2 min.", "BoltzTraP2, band interpolation and Boltzmann transport (14 atoms, 8 bands, 409 irreducible k-points): 5 s on 4 vCPUs (AMD EPYC).", "Together these used 1.9 vCPU-hours."]}}